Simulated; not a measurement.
{"material": "amorphous SiO₂/largely crystalline HfO₂ with an oxide layer of 75% Lu and 25% W", "family": "dipole layers between amorphous silica and largely crystalline hafnia", "design": {"dopant": "W", "codopant": "Lu", "share": 75}, "added_cations_1e14_per_cm2": {"Lu": 5.44, "W": 1.81}, "method": "Learned potentials made this structure. NEP89 quenched the two films, and PET-MAD relaxed them, and then, with every mass set to 25 u, melted the middle of the stack at 5000 K, held it at 3200 K for 4.5 ps, cooled it to 1400 K in 9 ps and then to 100 K, and relaxed it. r²SCAN at 500 eV (PAW, Γ point, dipole correction) then relaxed it for up to 12 steps, towards 0.12 eV/Å. Atoms tagged 0 stayed where the potentials put them, and those tagged 2 moved as one body. The undoped stacks' and crystalline oxides' values were calculated beforehand in the DFT code, with the same PAW files. A threshold shift is the vacuum step of a blank, which is the same stack with a layer of HfO₂, less this stack's.", "check_against_measurements": "This method missed its check: for six elements, differences between mean shifts were 0.32 V off, where 0.25 was allowed and predicting no change gives 0.44. That supports a large change's direction, and not its size. The other quantities are unchecked. No measured shift was compared for Lu. No measured shift was compared for W.", "limits": "There is no silicon channel, gate metal or fixed charge, and the layer was put at the interface by hand. The potentials have no explicit long-range electrostatics. PET-MAD's energies favour large dipoles more than r²SCAN's do, so it probably exaggerates differences between layers. The slab's free faces can set its gap. The melt's height is fixed by an assumed volume for each oxide, which the added thickness mostly repeats.", "note": "This is one small glass. Its step scatters from glass to glass by 0.6 to 1.2 V, depending on the layer, so only the mean of many is a prediction. A state's shares are as the DFT code divides it among the atoms, and another division would give other shares.", "zero_of_the_shifts": "The blank only adds HfO₂ to HfO₂, which should shift nothing, yet its vacuum step lies 0.26 ± 0.05 V from that of the stack with no layer, for an unknown cause. So the zero of these shifts is unsure by about that much, and those from the blank were mostly more negative than the measured ones. This layer's mean shift is negative from the blank and positive from the stack with no layer, so the calculation doesn't show which way it moves a threshold.", "threshold_shift_of_all_cells_V": {"mean": -0.104, "standard_error": 0.07, "cells": 127, "mean_from_the_stack_with_no_layer": 0.164}, "r2SCAN": {"vacuum_step_hafnia_less_silica_eV": -0.96, "slab_gap_eV": 3.173, "highest_filled_state_shares": {"O": 0.94, "Si": 0.0, "Hf": 0.05, "Lu": 0.01, "W": 0.0}, "lowest_empty_state_shares": {"O": 0.41, "Si": 0.0, "Hf": 0.04, "Lu": 0.01, "W": 0.54}, "threshold_shift_V": 0.193, "largest_force_left_eV_per_angstrom": 0.088, "dopants": {"Lu": {"effective_coordination_number": 5.19, "oxygen_bond_angstrom": 2.209, "share_of_its_oxygens_on_Si": 0.38, "share_of_its_oxygens_on_Hf": 0.58}, "W": {"effective_coordination_number": 4.67, "oxygen_bond_angstrom": 1.839, "share_of_its_oxygens_on_Si": 0.0, "share_of_its_oxygens_on_Hf": 0.56}}, "Si_O_Si_bridges": 43, "oxygens_on_one_Si": 10, "O_O_bonds": 0}, "structure_from_the_learned_potentials": {"cell_angstrom": [10.5, 10.5, 30.0], "elements": "O Si Si O O Si Si O O Si O O O O O O Si Si O O O O O Si O O O O O Si O O Si Si Si O O O O O Si O Si O O Si O Si O O O O O O Si Si Si O Si O Si O O O O O Si Si Si O O O O O Hf O O O O O Hf O Hf O Hf O O O O Hf O O O O O Hf O Hf Hf O Hf O O Hf Hf O O O O Hf O O Hf O O Hf Hf O Hf Hf O Hf Hf O O O Hf O O O O Hf O Hf O O Hf Hf O O O O O O Lu O Lu O O O Lu Lu W O Lu O Lu O W O O O O O O O O", "tags": "10001001011011011111001100001111101001110010110010011001110010110010011122221221212122121122222112222121121211221221121211111121211221122211111111111111111111111111111", "positions_angstrom": [[1.694, 3.109, 11.289], [0.858, 0.258, 6.8], [0.683, 7.931, 6.452], [0.767, 7.976, 8.083], [4.93, 2.016, 12.245], [5.648, 7.048, 6.707], [1.409, 3.101, 6.865], [4.905, 8.392, 11.605], [6.904, 7.275, 5.655], [3.145, 10.311, 10.642], [0.769, 8.876, 12.885], [8.52, 2.298, 8.328], [2.367, 9.048, 9.991], [6.448, 10.299, 12.164], [2.857, 6.079, 8.172], [2.9, 10.225, 12.258], [1.335, 8.294, 19.724], [5.68, 1.014, 11.28], [1.82, 6.697, 15.896], [10.298, 9.323, 10.311], [10.346, 3.455, 6.607], [1.143, 9.414, 5.918], [2.427, 4.775, 13.008], [10.026, 8.723, 11.837], [4.306, 6.373, 6.051], [8.108, 4.556, 7.106], [7.948, 8.412, 7.739], [8.141, 2.042, 5.855], [5.181, 5.337, 16.295], [7.805, 2.709, 9.713], [9.03, 3.083, 10.687], [1.636, 5.53, 10.504], [4.265, 6.951, 11.969], [8.178, 8.204, 6.119], [6.405, 8.856, 11.287], [1.36, 10.481, 8.323], [1.685, 6.778, 5.924], [2.578, 1.22, 10.118], [6.696, 9.259, 9.757], [2.763, 7.415, 12.438], [8.206, 0.493, 6.408], [6.148, 6.028, 7.855], [8.914, 3.744, 12.184], [6.993, 0.261, 7.503], [7.968, 7.347, 18.548], [2.381, 8.872, 13.053], [1.627, 2.932, 8.452], [8.802, 3.104, 6.931], [8.859, 9.582, 12.46], [5.395, 8.51, 7.436], [6.852, 3.969, 9.357], [6.861, 1.597, 10.363], [4.196, 6.204, 10.528], [9.749, 0.4, 6.922], [2.838, 5.842, 6.578], [2.38, 2.756, 9.841], [8.312, 6.415, 11.112], [7.222, 7.516, 11.578], [6.639, 9.308, 8.172], [1.596, 1.596, 6.232], [1.321, 4.633, 11.838], [2.412, 4.269, 6.292], [9.714, 7.138, 11.537], [4.698, 0.137, 10.319], [9.667, 7.594, 5.929], [8.064, 9.692, 5.413], [3.068, 5.461, 9.669], [0.899, 9.18, 9.174], [7.376, 5.182, 8.424], [8.26, 6.08, 9.496], [0.054, 8.693, 16.764], [3.551, 3.881, 9.68], [4.528, 6.52, 22.775], [4.198, 8.269, 24.586], [3.049, 10.02, 24.16], [7.007, 4.77, 24.54], [1.918, 2.428, 19.736], [9.451, 8.272, 24.583], [7.049, 10.023, 22.58], [5.274, 1.496, 16.853], [0.386, 1.27, 23.054], [0.297, 8.605, 20.897], [5.642, 4.769, 23.062], [9.74, 2.937, 19.094], [3.052, 3.019, 24.158], [1.754, 4.775, 24.536], [7.673, 1.456, 20.393], [7.055, 6.514, 22.578], [6.303, 10.038, 18.393], [7.256, 6.784, 20.317], [4.525, 3.02, 22.767], [4.524, 10.022, 22.776], [9.777, 6.523, 22.77], [1.753, 1.27, 24.526], [9.45, 4.775, 24.587], [1.106, 4.264, 19.316], [2.898, 7.975, 20.169], [8.305, 6.52, 24.163], [5.64, 1.272, 23.065], [9.448, 1.266, 24.582], [8.304, 3.021, 24.168], [3.926, 9.248, 17.535], [1.8, 3.024, 22.574], [4.197, 6.413, 20.512], [8.782, 3.25, 20.876], [7.056, 3.02, 22.582], [5.469, 8.091, 20.906], [9.776, 3.024, 22.778], [5.118, 4.67, 21.012], [4.599, 3.459, 16.763], [9.77, 10.02, 22.765], [7.009, 8.27, 24.532], [0.086, 6.682, 16.878], [1.8, 10.017, 22.573], [1.804, 6.519, 22.574], [0.568, 0.968, 19.122], [6.788, 6.358, 17.14], [4.194, 1.274, 24.586], [5.536, 9.955, 16.502], [3.052, 6.519, 24.161], [2.768, 5.033, 20.125], [3.971, 3.25, 19.912], [6.446, 1.54, 18.761], [7.291, 10.306, 15.537], [0.04, 4.507, 20.936], [1.291, 2.132, 13.897], [0.391, 4.774, 23.059], [10.364, 4.47, 12.468], [1.757, 8.272, 24.53], [9.782, 3.044, 15.513], [8.219, 8.321, 20.986], [8.304, 10.019, 24.162], [7.006, 1.274, 24.541], [8.801, 10.118, 20.805], [7.904, 4.497, 17.126], [4.197, 4.766, 24.581], [0.39, 8.273, 23.055], [5.638, 8.271, 23.062], [8.025, 1.896, 17.467], [0.331, 1.836, 17.282], [4.712, 1.256, 20.032], [6.284, 8.096, 16.432], [1.677, 9.772, 18.968], [3.151, 3.691, 18.016], [8.478, 9.034, 17.074], [8.402, 2.587, 13.162], [4.316, 9.598, 19.608], [0.906, 7.038, 18.757], [4.887, 6.183, 13.211], [0.088, 4.689, 17.567], [3.49, 5.765, 14.694], [8.069, 0.541, 13.661], [0.6, 1.45, 15.374], [7.986, 5.082, 11.979], [3.182, 2.73, 13.136], [8.693, 6.87, 16.214], [2.159, 8.914, 16.415], [5.568, 6.4, 18.999], [9.181, 3.267, 17.204], [7.889, 4.863, 20.407], [3.036, 8.908, 14.522], [2.014, 0.531, 15.937], [5.609, 3.362, 18.693], [3.675, 3.555, 15.004], [9.904, 0.274, 14.896], [10.287, 1.184, 20.982], [9.362, 10.248, 18.887]]}, "structure_after_r2SCAN": {"cell_angstrom": [10.5, 10.5, 30.0], "elements": "O Si Si O O Si Si O O Si O O O O O O Si Si O O O O O Si O O O O O Si O O Si Si Si O O O O O Si O Si O O Si O Si O O O O O O Si Si Si O Si O Si O O O O O Si Si Si O O O O O Hf O O O O O Hf O Hf O Hf O O O O Hf O O O O O Hf O Hf Hf O Hf O O Hf Hf O O O O Hf O O Hf O O Hf Hf O Hf Hf O Hf Hf O O O Hf O O O O Hf O Hf O O Hf Hf O O O O O O Lu O Lu O O O Lu Lu W O Lu O Lu O W O O O O O O O O", "tags": "10001001011011011111001100001111101001110010110010011001110010110010011122221221212122121122222112222121121211221221121211111121211221122211111111111111111111111111111", "positions_angstrom": [[1.441, 3.104, 11.192], [0.858, 0.258, 6.8], [0.683, 7.931, 6.452], [0.767, 7.976, 8.083], [4.876, 1.994, 12.187], [5.648, 7.048, 6.707], [1.409, 3.101, 6.865], [4.889, 8.379, 11.664], [6.904, 7.275, 5.655], [3.134, 10.31, 10.648], [0.806, 8.937, 12.937], [8.52, 2.298, 8.328], [2.362, 9.05, 10.001], [6.405, 10.302, 12.098], [2.857, 6.079, 8.172], [2.944, 10.241, 12.276], [1.102, 8.223, 19.482], [5.642, 1.014, 11.215], [1.572, 6.682, 15.614], [10.327, 9.323, 10.34], [10.346, 3.455, 6.607], [1.143, 9.414, 5.918], [2.341, 4.704, 12.87], [10.047, 8.754, 11.883], [4.306, 6.373, 6.051], [8.108, 4.556, 7.106], [7.948, 8.412, 7.739], [8.141, 2.042, 5.855], [4.912, 5.163, 16.113], [7.793, 2.705, 9.705], [8.991, 3.092, 10.7], [1.503, 5.559, 10.463], [4.234, 6.939, 12.017], [8.178, 8.204, 6.119], [6.372, 8.844, 11.274], [1.36, 10.481, 8.323], [1.685, 6.778, 5.924], [2.563, 1.252, 10.218], [6.668, 9.239, 9.749], [2.781, 7.445, 12.617], [8.206, 0.493, 6.408], [6.148, 6.028, 7.855], [8.804, 3.761, 12.186], [6.993, 0.261, 7.503], [7.674, 7.231, 18.283], [2.424, 8.941, 13.154], [1.627, 2.932, 8.452], [8.802, 3.104, 6.931], [8.862, 9.608, 12.472], [5.395, 8.51, 7.436], [6.852, 3.969, 9.357], [6.828, 1.583, 10.301], [4.063, 6.282, 10.544], [9.749, 0.4, 6.922], [2.838, 5.842, 6.578], [2.305, 2.765, 9.858], [8.314, 6.443, 11.11], [7.216, 7.533, 11.567], [6.639, 9.308, 8.172], [1.596, 1.596, 6.232], [1.169, 4.626, 11.776], [2.412, 4.269, 6.292], [9.712, 7.164, 11.583], [4.671, 0.117, 10.255], [9.667, 7.594, 5.929], [8.064, 9.692, 5.413], [2.971, 5.491, 9.693], [0.899, 9.18, 9.174], [7.376, 5.182, 8.424], [8.268, 6.087, 9.494], [-0.275, 8.602, 16.514], [3.462, 3.911, 9.79], [4.248, 6.389, 22.526], [3.918, 8.138, 24.336], [2.769, 9.889, 23.911], [6.727, 4.639, 24.29], [1.695, 2.263, 19.561], [9.171, 8.142, 24.334], [6.769, 9.892, 22.331], [4.974, 1.309, 16.598], [0.106, 1.139, 22.804], [0.025, 8.498, 20.63], [5.362, 4.638, 22.812], [9.456, 2.812, 18.869], [2.772, 2.888, 23.908], [1.474, 4.644, 24.287], [7.424, 1.32, 20.117], [6.775, 6.383, 22.329], [6.062, 9.879, 18.077], [6.981, 6.653, 20.054], [4.245, 2.889, 22.518], [4.244, 9.891, 22.526], [9.496, 6.392, 22.521], [1.473, 1.139, 24.277], [9.17, 4.644, 24.337], [0.877, 4.082, 19.086], [2.644, 7.901, 19.985], [8.025, 6.389, 23.914], [5.36, 1.141, 22.815], [9.168, 1.135, 24.332], [8.024, 2.89, 23.919], [3.69, 9.079, 17.421], [1.52, 2.893, 22.324], [3.907, 6.283, 20.263], [8.498, 3.116, 20.642], [6.776, 2.889, 22.332], [5.227, 7.939, 20.675], [9.496, 2.893, 22.528], [4.859, 4.551, 20.762], [4.35, 3.278, 16.58], [9.49, 9.889, 22.516], [6.729, 8.139, 24.282], [-0.209, 6.616, 16.582], [1.52, 9.886, 22.323], [1.524, 6.388, 22.324], [0.315, 0.877, 18.888], [6.514, 6.251, 16.873], [3.914, 1.143, 24.336], [5.102, 9.755, 16.122], [2.772, 6.388, 23.912], [2.503, 4.901, 19.876], [3.756, 3.082, 19.705], [6.238, 1.343, 18.444], [6.93, 10.175, 15.304], [-0.208, 4.361, 20.692], [1.113, 1.908, 13.714], [0.111, 4.643, 22.809], [10.257, 4.477, 12.508], [1.477, 8.141, 24.281], [9.623, 3.019, 15.323], [7.945, 8.195, 20.715], [8.023, 9.888, 23.913], [6.726, 1.143, 24.291], [8.559, 9.978, 20.538], [7.641, 4.404, 16.879], [3.916, 4.635, 24.331], [0.11, 8.142, 22.806], [5.358, 8.14, 22.812], [7.815, 1.798, 17.168], [0.231, 1.958, 17.128], [4.516, 1.112, 19.84], [5.917, 7.94, 16.132], [1.412, 9.684, 18.699], [2.893, 3.516, 17.818], [8.133, 8.96, 16.82], [8.208, 2.614, 13.116], [4.175, 9.466, 19.426], [0.743, 7.056, 18.405], [4.839, 6.072, 13.191], [-0.219, 4.681, 17.422], [3.314, 5.649, 14.589], [7.907, 0.546, 13.612], [0.399, 1.406, 15.261], [7.924, 5.118, 11.957], [3.002, 2.594, 12.971], [8.391, 6.778, 15.942], [1.87, 8.799, 16.411], [5.282, 6.276, 18.754], [8.95, 3.219, 17.002], [7.637, 4.739, 20.163], [3.135, 9.092, 14.62], [1.707, 0.391, 15.901], [5.376, 3.172, 18.457], [3.392, 3.39, 14.844], [9.607, 0.267, 14.955], [10.032, 1.055, 20.737], [9.113, 10.162, 18.619]]}, "run_times": ["melt and quench of 2 cells with the learned potential PET-MAD, 64 runs (167 atoms): 3,317 to 6,830 s each on 4 vCPUs (AMD EPYC).", "r²SCAN relaxation, 128 runs (167 atoms): 148 to 882 s each on 16 vCPUs (AMD EPYC, Intel Xeon).", "HSE06 single point, 4 runs (167 atoms): 535 to 853 s each on 16 vCPUs (AMD EPYC, Intel Xeon)."]}